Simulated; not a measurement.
{"property": "hyperfine couplings of a paramagnetic defect, as ESR and ENDOR would see them", "host": "polar orthorhombic HfO₂", "formula": "HfO2", "defect": "C on a site of O next to Zr on a site of Hf", "symbol": "C_O–Zr_Hf", "charge": -1, "spin_S": "1/2", "lies_on": "site 2 of O's 2 kinds (4 Hf at a mean 2.18 Å in the crystal)", "method": "Every coupling is calculated by DFT, and not measured, in the plane-wave PAW program VASP 6.6.1 (a patched build), with the tensors as in Szász, Hornos, Marsman and Gali (Phys. Rev. B 88, 075202). Each is under its method's name: the screened hybrid HSE06; DD-PBE0, an unscreened hybrid with a share of 1/ε∞ = 0.212 of exact exchange (with ε∞ from r²SCAN in our DFT code); the meta-GGA r²SCAN; or the GGA PBEsol. With less exact exchange a trapped carrier tends to spread further. The cell has 144 sites, on r²SCAN's lattice from our DFT code, with the Γ point alone, a cutoff of 400 eV and the PAW files C, Hf_sv, O and Zr_sv_GW. The starting structure and the spin came from an earlier search over sites, shapes and spins, in r²SCAN and HSE06 in our DFT code. HSE06 relaxed it at that spin, aiming at forces under 0.05 eV/Å. Each method was then made self-consistent at that one structure and spin, from HSE06's orbitals. The contact term includes VASP's perturbative term for the core's polarisation at C and O, which VASP finds with a GGA's potential in every method. It leaves out the frozen core's polarisation at Hf and Zr. No quadrupole coupling is given for Hf, as the field gradient there depends too much on the PAW file or on spin–orbit coupling. The calculation is scalar-relativistic, with no spin–orbit coupling, and so has no g shift and no orbital term. It has no vibrations either. Nuclear spins, moments and abundances are from EasySpin's table, after Stone (IAEA INDC(NDS)-0658 and 0650).", "lab_check": "For nuclei other than transition-metal guests' own, the method passed its check against 73 measured couplings of 45 centres: HSE06's median error in a coupling's size was 7%, with 65 within 30%. DD-PBE0's was 7%, r²SCAN's 10% and PBEsol's 19%. HSE06's median error in 16 measured quadrupole couplings' sizes was 8%, and 58 of 71 centres had the point group of their source's model. Signs weren't checked, and many of the measured values were read from abstracts or from others' tables. Another 8 measured centres have no finished calculation.", "known_error": "In tests in HSE06 on a few centres, the largest coupling of the atom with the most spin changed by up to 7% in a cell twice as large (5 centres, in SiC, AlN, Si₃N₄ and HfO₂), by up to 3% with a higher cutoff and finer grids (9 centres), and by under 1% when relaxed further (10). In the first two of those tests, weaker couplings changed by up to 11% and 6%. All of those were at the Γ point. For five more centres in smaller cells of InGaZnO₄, In₂O₃ and ZnO, three of them at a mean-value point, the higher cutoff and finer grids changed none by over 4%. In narrower gaps the spin reaches further, and the errors are larger: for Se⁺ in Si, in PBEsol, 512 sites on a mesh changed the nearest Si's coupling by about 20%, and a weaker one by over a factor of two. Each PAW file was tested on a few small radicals or free ions, against all-electron X2C in PySCF in the same functional, with the coupling's operator by our own code. Each isotope below has VASP's error in a for the worst test with s-like spin, and for the worst with pure p or d spin, whose a comes from polarisation alone, where there was such a test. Those errors are percentages of the all-electron HSE06 value, and a positive one lies on the side away from zero. With p or d spin, much of r²SCAN's and PBEsol's difference from HSE06 in a is this error in the core's treatment, so b and the atoms' spins compare the functionals more fairly. The field gradients weren't tested in that way. Quadrupole couplings of B, Zn, Ga, Ge and In may be somewhat off. Searching 61 defects again, with three times the random moves, found a lower state at 7 of their 183 stable charges (4%).", "definitions": "Couplings are for H = S·A·I, with the state's whole spin S, and include the sign of the isotope's magnetic moment. The isotropic part a is the contact term. The axial part b is half of the dipolar principal value of largest size, so an axial tensor has a + 2b along its axis and a − b across it. At g = 2, 28.0 MHz splits a line by 1 mT. Vzz is the electric field gradient's principal value of largest size, and η is |Vxx − Vyy|/|Vzz|. In the methods other than HSE06, b and Vzz are from the principal values whose axes lie nearest to HSE06's. An atom's spin is the net spin, in electrons, of all the space that is nearer to it than to any other atom, so a vacancy's is shared among its neighbours. The parts by angular momentum are those within its PAW sphere, which misses much of a diffuse orbital and can take in some of a neighbour's. Places are in Å from the defect's middle. They and the axes are in the Cartesian frame of the primitive cell below. A small v is a vacancy.", "notes": ["In the search this charge was never the lowest, at any Fermi level in the gap, so it would be seen only out of equilibrium, as after light or irradiation.", "A small a of Zr is rough, and wasn't used in finding the point group. The couplings were calculated with VASP's fine grid doubled. ", "In the search for starts this host's cell held electrons even around isovalent Zr, so a weakly held electron may be partly the host's own."], "structure_in_HSE06": {"in_words": "One C lies on a 4-fold site of O, with 3 Hf at 2.13 to 2.22 Å, 1 Zr at 2.19 Å and 4 O at 2.53 to 2.74 Å. One Zr lies on a 7-fold site of Hf, with 6 O at 2.05 to 2.29 Å and 1 C at 2.19 Å. Those two atoms are 2.19 Å apart.", "atoms_as_element_x_y_z_spin": ["C 0.54 -0.72 -0.61 0.67", "Zr -0.54 0.72 0.61 0.07", "O -1.43 2.43 -0.10 0.01", "Hf -0.91 -1.63 -1.88 0.00", "O -1.94 -0.27 1.91 0.00", "O 1.21 1.81 -0.09 0.00", "O 0.01 1.72 2.49 0.00", "Hf 2.13 -1.62 0.63 0.01", "Hf 1.73 0.72 -1.81 0.04", "O 0.69 -0.67 1.92 0.06", "O -2.19 -0.29 -0.62 0.00", "O 0.69 -0.63 -3.14 0.06", "O 3.24 -0.22 -0.62 0.01", "O -1.46 -2.67 -0.07 0.02", "O 1.26 -3.41 0.02 0.00"]}, "spin_on_all_atoms_by_element": {"HSE06": {"C": 0.67, "Hf": 0.07, "O": 0.2, "Zr": 0.07}, "DD-PBE0": {"C": 0.66, "Hf": 0.07, "O": 0.2, "Zr": 0.07}, "r²SCAN": {"C": 0.66, "Hf": 0.06, "O": 0.21, "Zr": 0.07}, "PBEsol": {"C": 0.61, "Hf": 0.07, "O": 0.25, "Zr": 0.07}}, "isotopes": {"¹³C": {"I": "1/2", "γ/2π_MHz/T": 10.708, "natural_abundance_percent": 1.07, "tests_on_radicals": {"with s-like spin": {"all_electron_a_in_HSE06_MHz": 288, "VASP's_error_percent": {"HSE06": 1, "r²SCAN": 9, "PBEsol": 5}}, "with pure p spin": {"all_electron_a_in_HSE06_MHz": 83.2, "VASP's_error_percent": {"HSE06": 5, "r²SCAN": 40, "PBEsol": 19}}, "VASP's_error_in_b_in_HSE06_percent": 3}}, "⁹¹Zr": {"I": "5/2", "γ/2π_MHz/T": -3.975, "Q_barn": -0.176, "natural_abundance_percent": 11.22, "tests_on_radicals": {"with pure d spin": {"all_electron_a_in_HSE06_MHz": 241, "VASP's_error_percent": {"HSE06": 16, "r²SCAN": 58}}, "with s-like spin": {"all_electron_a_in_HSE06_MHz": -255, "VASP's_error_percent": {"HSE06": -12, "r²SCAN": -9, "PBEsol": -10}}, "VASP's_error_in_b_in_HSE06_percent": 0}}, "¹⁷⁷Hf": {"I": "7/2", "γ/2π_MHz/T": 1.728, "Q_barn": 3.37, "natural_abundance_percent": 18.6, "tests_on_radicals": {"with pure d spin": "none", "with s-like spin": {"all_electron_a_in_HSE06_MHz": 511, "VASP's_error_percent": {"HSE06": 10, "r²SCAN": 10, "PBEsol": 12}}, "VASP's_error_in_b_in_HSE06_percent": -7}}, "¹⁷O": {"I": "5/2", "γ/2π_MHz/T": -5.774, "Q_barn": -0.0256, "natural_abundance_percent": 0.038, "tests_on_radicals": {"with s-like spin": {"all_electron_a_in_HSE06_MHz": -275, "VASP's_error_percent": {"HSE06": 3, "r²SCAN": 15, "PBEsol": 6}}, "with pure p spin": {"all_electron_a_in_HSE06_MHz": -58.8, "VASP's_error_percent": {"HSE06": 5, "r²SCAN": 69, "PBEsol": 19}}, "VASP's_error_in_b_in_HSE06_percent": 2}}}, "about_the_shells": "No symmetry was imposed on the runs. The approximate point group has those of the crystal's operations that keep the nearby atoms within 0.07 Å (0.2 Å in a flexible network, if its bonds match), and the main spins and their couplings within 15%, in HSE06 or on a mesh if one was run. Spins and tensors are averaged over it, since the supercell and its k-point often have less symmetry than the defect. Where they split like nuclei by more than that, the group found is too low. A shell is the nuclei of one element that lie about as far from the defect's middle and whose principal values match within about 5% of the largest, by symmetry or by chance. Its values are their mean, and its place, neighbours and axis are those of one of them. Only the defect's own atoms, those with the most spin and the most strongly coupled are given, and none that lies nearly as close to the defect's image in the next cell. The values are for one frozen structure, whose spin can be gathered on fewer atoms than ESR finds. A real centre that hops or tunnels between like distortions shows their average, and one on another of the host's sites may differ.", "approximate_point_group": "C1", "shells": [{"nucleus": "¹³C", "count": 1, "role": "the defect's own and the one with the most spin in HSE06", "place_Å": "0.54 -0.72 -0.61", "neighbours": "3 Hf at 2.13 to 2.22 Å and 1 Zr at 2.19 Å", "spin_on_each_atom": {"HSE06": 0.669, "DD-PBE0": 0.663, "r²SCAN": 0.657, "PBEsol": 0.608}, "spin_in_its_sphere_in_HSE06": {"s": 0.016, "p": 0.339}, "isotropic_a_MHz": {"HSE06": 29.5, "DD-PBE0": 28.0, "r²SCAN": 78.5, "PBEsol": 31.8}, "core's_part_of_a_in_HSE06_MHz": -68.0, "axial_b_MHz": {"HSE06": 58.5, "DD-PBE0": 58.2, "r²SCAN": 59.8, "PBEsol": 52.7}, "principal_values_in_HSE06_MHz": [147, -29.6, -28.4], "axis_of_b_in_HSE06": "-0.29 -0.08 0.95"}, {"nucleus": "⁹¹Zr", "count": 1, "role": "the defect's own", "place_Å": "-0.54 0.72 0.61", "from_the_nearest_atom_with_the_most_spin_Å": 2.19, "neighbours": "6 O at 2.05 to 2.29 Å and 1 C at 2.19 Å", "spin_on_each_atom": {"HSE06": 0.069, "DD-PBE0": 0.069, "r²SCAN": 0.07, "PBEsol": 0.071}, "spin_in_its_sphere_in_HSE06": {"s": 0.01, "p": 0.004, "d": 0.048, "f": 0.001}, "isotropic_a_MHz": {"HSE06": -41.7, "DD-PBE0": -39.1, "r²SCAN": -37.5, "PBEsol": -32.5}, "axial_b_MHz": {"HSE06": -8.76, "DD-PBE0": -8.72, "r²SCAN": -8.67, "PBEsol": -8.31}, "principal_values_in_HSE06_MHz": [-59.3, -35.4, -30.6], "axis_of_b_in_HSE06": "-0.43 0.85 0.29", "quadrupole_coupling_eQVzz/h_MHz": {"HSE06": -19.5, "DD-PBE0": -19.6, "r²SCAN": -18.9, "PBEsol": -20.4}, "η_in_HSE06": 0.59}, {"nucleus": "¹⁷⁷Hf", "count": 1, "place_Å": "1.73 0.72 -1.81", "from_the_nearest_atom_with_the_most_spin_Å": 2.22, "neighbours": "6 O at 2.08 to 2.31 Å and 1 C at 2.22 Å", "spin_on_each_atom": {"HSE06": 0.041, "DD-PBE0": 0.041, "r²SCAN": 0.04, "PBEsol": 0.035}, "spin_in_its_sphere_in_HSE06": {"s": 0.002, "p": 0.006, "d": 0.029}, "isotropic_a_MHz": {"HSE06": 81.8, "DD-PBE0": 79.8, "r²SCAN": 77.5, "PBEsol": 62.0}, "axial_b_MHz": {"HSE06": 11.7, "DD-PBE0": 11.7, "r²SCAN": 11.6, "PBEsol": 10.9}, "principal_values_in_HSE06_MHz": [105, 70.6, 69.4], "axis_of_b_in_HSE06": "0.51 0.69 -0.52"}, {"nucleus": "¹⁷O", "count": 1, "place_Å": "0.69 -0.63 -3.14", "from_the_nearest_atom_with_the_most_spin_Å": 2.53, "neighbours": "4 Hf at 2.12 to 2.27 Å", "spin_on_each_atom": {"HSE06": 0.065, "DD-PBE0": 0.066, "r²SCAN": 0.066, "PBEsol": 0.074}, "spin_in_its_sphere_in_HSE06": {"s": 0.004, "p": 0.049}, "isotropic_a_MHz": {"HSE06": -33.0, "DD-PBE0": -32.2, "r²SCAN": -35.9, "PBEsol": -27.2}, "core's_part_of_a_in_HSE06_MHz": 8.01, "axial_b_MHz": {"HSE06": -10.2, "DD-PBE0": -10.3, "r²SCAN": -10.6, "PBEsol": -11.2}, "principal_values_in_HSE06_MHz": [-53.4, -23.0, -22.7], "axis_of_b_in_HSE06": "-0.06 -0.10 0.99", "quadrupole_coupling_eQVzz/h_MHz": {"HSE06": -1.13, "DD-PBE0": -1.14, "r²SCAN": -1.15, "PBEsol": -1.15}, "η_in_HSE06": 0.83}, {"nucleus": "¹⁷O", "count": 1, "place_Å": "0.69 -0.67 1.92", "from_the_nearest_atom_with_the_most_spin_Å": 2.53, "neighbours": "3 Hf at 2.14 to 2.22 Å and 1 Zr at 2.27 Å", "spin_on_each_atom": {"HSE06": 0.058, "DD-PBE0": 0.059, "r²SCAN": 0.059, "PBEsol": 0.066}, "spin_in_its_sphere_in_HSE06": {"s": 0.003, "p": 0.041}, "isotropic_a_MHz": {"HSE06": -25.1, "DD-PBE0": -24.4, "r²SCAN": -28.1, "PBEsol": -19.7}, "core's_part_of_a_in_HSE06_MHz": 6.78, "axial_b_MHz": {"HSE06": -8.87, "DD-PBE0": -8.97, "r²SCAN": -9.17, "PBEsol": -9.76}, "principal_values_in_HSE06_MHz": [-42.8, -16.3, -16.2], "axis_of_b_in_HSE06": "0.17 0.18 0.97", "quadrupole_coupling_eQVzz/h_MHz": {"HSE06": 1.07, "DD-PBE0": 1.07, "r²SCAN": 1.08, "PBEsol": 1.09}, "η_in_HSE06": 0.82}, {"nucleus": "¹⁷O", "count": 1, "place_Å": "2.63 2.42 -2.58", "from_the_nearest_atom_with_the_most_spin_Å": 4.26, "neighbours": "3 Hf at 2.08 to 2.12 Å", "spin_on_each_atom": {"HSE06": 0.016, "DD-PBE0": 0.016, "r²SCAN": 0.018, "PBEsol": 0.02}, "spin_in_its_sphere_in_HSE06": {"s": 0.001, "p": 0.014}, "isotropic_a_MHz": {"HSE06": -10.0, "DD-PBE0": -9.8, "r²SCAN": -10.7, "PBEsol": -8.36}, "core's_part_of_a_in_HSE06_MHz": 2.17, "axial_b_MHz": {"HSE06": -2.79, "DD-PBE0": -2.84, "r²SCAN": -3.15, "PBEsol": -3.28}, "principal_values_in_HSE06_MHz": [-15.6, -7.23, -7.2], "axis_of_b_in_HSE06": "0.34 0.90 -0.27", "quadrupole_coupling_eQVzz/h_MHz": {"HSE06": 1.85, "DD-PBE0": 1.81, "r²SCAN": 1.73, "PBEsol": 1.62}, "η_in_HSE06": 0.55}, {"nucleus": "¹⁷O", "count": 1, "place_Å": "-1.46 -2.67 -0.07", "from_the_nearest_atom_with_the_most_spin_Å": 2.84, "neighbours": "3 Hf at 2.02 to 2.16 Å", "spin_on_each_atom": {"HSE06": 0.015, "DD-PBE0": 0.016, "r²SCAN": 0.017, "PBEsol": 0.02}, "spin_in_its_sphere_in_HSE06": {"s": 0.001, "p": 0.012}, "isotropic_a_MHz": {"HSE06": -6.43, "DD-PBE0": -6.29, "r²SCAN": -7.0, "PBEsol": -5.51}, "core's_part_of_a_in_HSE06_MHz": 2.04, "axial_b_MHz": {"HSE06": -2.74, "DD-PBE0": -2.8, "r²SCAN": -3.06, "PBEsol": -3.28}, "principal_values_in_HSE06_MHz": [-11.9, -3.75, -3.63], "axis_of_b_in_HSE06": "0.68 0.73 0.03", "quadrupole_coupling_eQVzz/h_MHz": {"HSE06": 1.79, "DD-PBE0": 1.74, "r²SCAN": 1.62, "PBEsol": 1.44}, "η_in_HSE06": 0.49}, {"nucleus": "¹⁷⁷Hf", "count": 1, "place_Å": "1.73 0.72 3.17", "from_the_nearest_atom_with_the_most_spin_Å": 4.22, "neighbours": "7 O at 2.04 to 2.25 Å", "spin_on_each_atom": {"HSE06": 0.004, "DD-PBE0": 0.004, "r²SCAN": 0.005, "PBEsol": 0.006}, "spin_in_its_sphere_in_HSE06": {"d": 0.004}, "isotropic_a_MHz": {"HSE06": 9.62, "DD-PBE0": 9.91, "r²SCAN": 9.88, "PBEsol": 11.2}, "axial_b_MHz": {"HSE06": 0.58, "DD-PBE0": 0.6, "r²SCAN": 0.58, "PBEsol": 0.74}, "principal_values_in_HSE06_MHz": [10.8, 9.3, 8.77], "axis_of_b_in_HSE06": "0.59 0.60 0.54"}], "agreement_between_methods": {"about": "Each is against HSE06. The overlap is 1 − Σ|s − s′|/Σ(|s| + |s′|) over all atoms, and is 1 where their spins are the same. The counts and the mean are over the shells above that have a principal value of 5 MHz or more in HSE06, and the mean is of the changes' sizes, in the principal value whose axis lies nearest to that of HSE06's largest. DD-PBE0 has nearly HSE06's share of exact exchange in this host, so their agreement is little test.", "DD-PBE0": {"overlap_of_the_atoms'_spins": 0.99, "shells_with_the_same_sign_of_a": "8 of 8", "same_strongest_shell": true, "mean_change_in_the_largest_principal_value_percent": 2}, "r²SCAN": {"overlap_of_the_atoms'_spins": 0.98, "shells_with_the_same_sign_of_a": "8 of 8", "same_strongest_shell": true, "mean_change_in_the_largest_principal_value_percent": 10}, "PBEsol": {"overlap_of_the_atoms'_spins": 0.93, "shells_with_the_same_sign_of_a": "8 of 8", "same_strongest_shell": true, "mean_change_in_the_largest_principal_value_percent": 10}}, "host_crystal": {"space_group": "Pca2_1", "primitive_cell_Å": ["0.0000 5.0301 0.0000", "0.0000 0.0000 5.0588", "5.2461 0.0000 0.0000"], "supercell_matrix": [[-2, 1, -1], [1, -2, -1], [-1, -2, 1]], "nearest_image_Å": 12.4}, "run_times": ["a rough start in PBEsol or PBEsol+U, an HSE06 relaxation, and the couplings in HSE06 and then in the three other methods, in VASP (144 atoms): 8,819 s on 16 vCPUs (AMD EPYC)."]}